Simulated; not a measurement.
{"formula": "CrCo6Ga5", "space_group": "Cmmm", "property": "plasma frequency and Fermi velocity", "method": {"name": "r²SCAN", "program": "The DFT code and BoltzTraP2 26.3.1", "known_error": "In our tests on 28 metals, its plasma frequencies missed the measured ones by 13% in the median and were mostly too high, most of all in the magnets Fe and FeSn, at 1.7 and 2.6 times the measured."}, "notes": ["BoltzTraP2 interpolated the bands from 147 irreducible k-points. The sums over the Fermi surface are at 300 K, without spin–orbit coupling. The plasma frequency is Drude's, unscreened. All electrons are taken to have one mean free path λ, which isn't calculated. Correlations that make electrons heavier are left out.", "These are the figures of the magnetic order that is given, and can change much with that order.", "The remaining notes are on the crystal's structure and ground state.", "r²SCAN puts the magnetic metals Cr, Fe and Co too low in energy beside many of their compounds, so one that has been made can seem unstable, most of all where that element is among its competing phases.", "r²SCAN can give a metal moments that are too large, or that the real one lacks, and can choose the wrong order."], "values": {"plasma_frequency_eV": 2.98, "rms_fermi_velocity_1e5_m_per_s": 3.09, "resistivity_times_mean_free_path_1e-16_ohm_m2": 18.6, "lowest_plasma_frequency_eV": 1.94, "highest_plasma_frequency_eV": 3.86, "resistivity_times_mean_free_path_along_best_axis_1e-16_ohm_m2": 11.7, "resistivity_times_mean_free_path_along_worst_axis_1e-16_ohm_m2": 34.6}, "structure": {"cell": {"a": 4.083, "b": 12.258, "c": 5.586}, "sites": [["Cr", "2a", 0, 0, 0], ["Co", "4l", 0, 0.5, 0.2543], ["Co", "8n", 0, 0.168, 0.2502], ["Ga", "2d", 0, 0, 0.5], ["Ga", "4i", 0, 0.3384, 0], ["Ga", "4j", 0, 0.3336, 0.5]], "relaxed_in": "r²SCAN", "starting_structure": "a calculated one from the Alexandria database"}, "ground_state": {"method": "r²SCAN", "program": "dft", "energy_above_hull_meV_per_atom": 20, "magnetic_order": "antiferromagnetic"}, "notes_on_the_results": {"notes": ["The plasma frequency is 3.86 eV along a, 2.82 along b and 1.94 along c, with a root mean square of 2.98. On their own k-mesh, these sums have 0.41 states per eV and atom at the Fermi level.", "The resistivity times λ is 11.7 × 10⁻¹⁶ Ω m² along a, 21.3 along b and 34.6 along c, with a harmonic mean of 18.6."]}, "run_times": {"this_property": ["r²SCAN single point with band energies, 4 runs (24 atoms, 288 k-points, spin-polarised): from 46 s (bands at 66 k-points) to 99 s (bands at 160 k-points) on 16 vCPUs (AMD EPYC), summing to 5.1 min.", "BoltzTraP2, band interpolation and Boltzmann transport, 2 runs (24 atoms, 24 bands): 6 s (66 irreducible k-points) and 6 s (147 irreducible k-points) on 4 vCPUs (Intel Xeon).", "Together these used 83 vCPU-minutes."]}}